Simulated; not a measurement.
{"formula": "MgSc2V2O8", "space_group": "C2", "property": "magnetic ground state among collinear orders", "method": {"name": "r²SCAN+U (U = 1 eV on V)", "program": "dft", "known_error": "On oxides and halides with a U in our tests, it told rightly whether a magnet has a net moment or is an antiferromagnet in 158 of 184, missed measured ordered moments by 0.3 μB on average, and gave an order to 10 of 11 that really have none. Its competing phases and elements may have used any of our builds. Put on one zero, their energies agreed within 0.13 meV per atom in nine of ten, but about one magnetic run in fifty ended in another state."}, "notes": ["The moments are spins alone, and a site's is that within a sphere whose radius is about 0.4 of its atom's shortest bond.", "A label such as V1 counts that element's sites, in the structure's order.", "A U can give moments to a compound with one d electron that really has none, as it does the metal SrVO₃, and VO₂, whose ions really pair."], "caution": "Some of these results are doubtful; see the notes after them.", "structure": {"cell": {"a": 6.121, "b": 14.145, "c": 4.856, "beta": 128.62}, "sites": [["Mg", "2a", 0, 0, 0], ["Sc", "2a", 0, 0.3222, 0], ["Sc", "2b", 0, 0.6629, 0.5], ["V", "2a", 0, 0.8046, 0], ["V", "2b", 0, 0.1639, 0.5], ["O", "4c", 0.1892, 0.0812, 0.4232], ["O", "4c", 0.2207, 0.8966, 0.007], ["O", "4c", 0.2389, 0.2033, 0.976], ["O", "4c", 0.2377, 0.7715, 0.4794]], "relaxed_in": "r²SCAN+U (U = 1 eV on V)", "starting_structure": "a calculated one from the Materials Project"}, "values": {"magnetic_order": "ferromagnetic", "kind_of_order_is_decided_in_this_method": false, "net_moment_μB_per_formula_unit": 2.0, "magnetisation_T": 0.14, "site_moments_μB": {"V1": 0.79, "V2": 0.78}, "list_of_orders": [{"order": "parallel spins", "energy_meV_per_magnetic_atom": 0}, {"order": "spins opposed in none of the V1–V2 pairs at 3.15 Å, none of the V1–V1 pairs at 4.86 Å and all of the V1–V2 pairs at 5.63 Å", "energy_meV_per_magnetic_atom": 0.1}, {"order": "spins opposed in none of the V1–V2 pairs at 3.15 Å, all of the V1–V1 pairs at 4.86 Å and half of the V1–V2 pairs at 5.63 Å", "energy_meV_per_magnetic_atom": 0.8}, {"order": "spins opposed in all of the V1–V2 pairs at 3.15 Å, all of the V1–V1 pairs at 4.86 Å and half of the V1–V2 pairs at 5.63 Å", "energy_meV_per_magnetic_atom": 4.6}]}, "ground_state": {"method": "r²SCAN+U", "program": "dft", "energy_above_hull_meV_per_atom": 83}, "notes_on_the_results": {"notes": ["By their coarse meshes of k-points, the list's energies can be several meV off.", "Learned potentials relaxed some other structures of this formula and put them higher, and DFT didn't calculate them, so one may still be lower.", "The magnetic order is undecided, since the lowest states are too close to rank with confidence. One of them has opposed spins and no net moment, and the values are for another.", "This is the lowest state found from 11 collinear starts. The list's distances and energies, per V, are from rougher runs with fewer k-points, on the structure relaxed from parallel spins. With the full k-points, and relaxed only where that promised a gain, the best other state lies 0.1 meV per V higher. In the rougher runs, an opposed order at +0.8 meV per V has a gap in r²SCAN+U that is 0.23 eV wider than parallel spins'. The list leaves out further states, from +2.7 up.", "The electrons with a U may settle in several states, and this is the lowest that a search found in this cell."]}}